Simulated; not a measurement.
{"formula": "Cu2CdSiTe4", "space_group": "I-42m", "property": "point defect", "of": {"defect": "Al on Si's site"}, "method": {"name": "HSE06 supercell at one k-point, with the atoms held where r²SCAN+rVV10 left them after a search in PBEsol, and corrected for its size", "program": "VASP 6.6.1, with our DFT code for the band gap and the permittivities, and pydefect 0.10.1 for the correction", "known_error": "Only two deep acceptors' levels were checked, which were 0.06 and 0.13 eV deeper than measured."}, "notes": ["Charges from +1 to −1 were calculated, in a supercell of 48 atoms whose images lie 11.3 Å apart. There, at one mean-value k-point, away from Γ, VASP relaxed six defect structures with PBEsol, and then, with r²SCAN+rVV10, the best at each charge that the defect held. A relaxation stops, often at its first step in the second functional, once it is predicted to gain under 4 meV more in the first or 8 meV in the second, and that gain is counted. One that runs out of steps may have up to 50 meV left. The size correction (after Kumagai and Oba) uses a static permittivity of 12.4 to 12.6 by axis.", "Only the nearest neighbours are listed, so longer bonds may be left out.", "A shallow level's depth isn't the hybrid's own, since the model takes its mass and permittivity from the study in r²SCAN.", "The remaining notes are on the crystal's structure and ground state.", "r²SCAN+rVV10 puts Cu's and Ag's filled d levels too high, so such a compound's gap is typically 0.6 to 1.1 eV too narrow, and can close.", "With spin–orbit coupling a gap in r²SCAN+rVV10 is usually too narrow, so it needn't be nearer the real one than the gap without."], "caution": "Some of these results are doubtful; see the notes after them.", "values": {"host_band_gap_eV": 1.29, "stable_charges": [0, -1], "transition_levels": [{"charges": "0/-1", "above_valence_band_eV": 0.04, "below_conduction_band_eV": 1.25, "kind": "shallow acceptor"}]}, "structure": {"cell": {"a": 6.116, "c": 11.785}, "sites": [["Cu", "4d", 0, 0.5, 0.25], ["Cd", "2a", 0, 0, 0], ["Si", "2b", 0, 0, 0.5], ["Te", "8i", 0.2299, 0.2299, 0.3652]], "relaxed_in": "r²SCAN+rVV10", "starting_structure": "a calculated one from the Materials Project"}, "ground_state": {"method": "r²SCAN+rVV10", "program": "our DFT code", "energy_above_hull_meV_per_atom": 8, "magnetic_order": "none"}, "notes_on_the_results": {"notes": ["VASP then ran HSE06 on two of the defect's structures and on the perfect cell, with the atoms held. Those are the states that were stable in r²SCAN or might become so, and the hybrid hasn't tested any other charge. The valence-band top is the perfect cell's highest level, moved by r²SCAN's step from its k-point to the true top, and the gap of 1.3 eV is HSE06's by our DFT code. These values leave out spin–orbit coupling, which narrows the ground state's gap by 0.17 eV.", "As the Fermi level rises through the gap, the defect's charge goes from 0 to −1. (0/−1) is shallow: no deeper state of its hole was found, and a hydrogen-like model with a calculated band mass of 0.46 free-electron masses binds it by roughly 0.04 eV. No positive state was found to be stable in the gap.", "Counting from the valence-band top, the study from r²SCAN+rVV10's energies, in the same gap, has (0/−1) shallow, about 0.04 eV from the valence-band top by a hydrogen-like model.", "At a charge of −1, it has 4 Te at 2.60 Å, where Si had 4 Te at 2.55 Å.", "In HSE06 some of the charge is in a band at a charge of 0, so that state is left out.", "These further numbers aren't settled. A state at a charge of 0 isn't counted, since some of the charge is in a band. If it is counted, then by HSE06's own states, at 0 and −1, (0/−1) lies 0.14 eV above the valence-band top. The energy of so spread a hole depends on the cell. At its one k-point, the perfect crystal's highest filled level lies 0.15 eV below the valence-band top, and the hole gains up to 0.10 eV by exchange with itself."]}, "run_times": {"this_property": ["Our DFT code, r²SCAN single point, 2 runs (8 atoms): 11 s (75 k-points) and 17 s (200 k-points) on 4 vCPUs (Intel Xeon).", "Our DFT code, r²SCAN single point with band energies, 3 runs (8 atoms, 5×5×5 k-mesh): from 7 s (bands at 4 k-points) to 17 s (bands at 70 k-points) on 4 vCPUs (AMD EPYC), summing to 32 s.", "Our DFT code, HSE06 single point with band energies (8 atoms, 75 k-points, bands at 3 k-points): 75 s on 16 vCPUs (Intel Xeon).", "Our DFT code, r²SCAN DFPT Γ-point phonons, permittivity and Born charges with their ground state (8 atoms, 200 k-points, further k-points of its own for the field's response): 4.3 min on 4 vCPUs (Intel Xeon 6975P-C).", "pydefect, finite-size charge corrections, 6 runs: 2 to 3 s each on 4 vCPUs, summing to 13 s.", "Its runs, timed or not, include those on the perfect crystal, and the semilocal search for the defect's structures."]}}